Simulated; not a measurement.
{"formula": "ZrAl2", "space_group": "P6_3/mmc", "property": "phonon spectrum", "method": {"name": "harmonic phonons by finite displacements in r²SCAN", "program": "The DFT code for the forces and phonopy 4.13 for the interpolation, with our own scripts for the force constants and sums", "known_error": "In our tests on crystals that r²SCAN makes metals without moments, the entropy at 298 K was typically 2% from the measured one and at worst 13% too low (13 crystals), the highest optical frequency at Γ, without any longitudinal shift, typically 4% and at worst 14% (14), and the zone's boundary wasn't tested."}, "notes": ["The force constants are from frozen waves at 4 distinct wavevectors, on a superlattice that is at least 10 Å across.", "The electrons are smeared by 0.15 eV, which weakens any anomaly that comes from the Fermi surface.", "The sums over the modes are given whether or not the crystal survives to each temperature, and leave out anharmonicity, thermal expansion and the electrons' part.", "The k-points can move a metal's low modes far: in our tests a denser mesh raised one by half in one metal, and made a large imaginary one real in another.", "An instability that the Fermi surface causes between the calculated wavevectors could be missed, as could a weak one to a uniform strain.", "The Debye temperature is that of a Debye spectrum with the same mean frequency, and can lie far from the usual one, which rests on the sound waves.", "The dispersion's lines are in the reciprocal axes of the conventional cell, and run from Γ up to the wave that doubles the primitive cell. A point with * is interpolated, which is least sure for the lowest branches, and can make a real mode imaginary."], "caution": "The crystal's structure or ground state is in some doubt; see the notes after the results.", "structure": {"cell": {"a": 5.283, "c": 8.728}, "sites": [["Zr", "4f", "1/3", "2/3", 0.0646], ["Al", "2a", 0, 0, 0], ["Al", "6h", 0.8292, 0.6584, 0.25]], "relaxed_in": "r²SCAN", "starting_structure": "a calculated one from the Materials Project"}, "values": {"has_imaginary_modes": false, "highest_frequency_cm-1": 482, "optical_frequencies_at_gamma_cm-1": [132, 132, 157, 157, 170, 170, 182, 182, 182, 183, 184, 188, 189, 195, 200, 200, 208, 208, 249, 249, 262, 262, 267, 304, 304, 329, 359, 359, 368, 368, 382, 471, 482], "frequencies_at_zone_boundary_cm-1": {"A": [83, 83, 83, 83, 128, 128, 170, 170, 170, 170, 182, 182, 197, 197, 197, 197, 199, 199, 218, 218, 218, 218, 225, 225, 291, 291, 291, 291, 364, 364, 365, 365, 365, 365, 478, 478], "M": [136, 139, 141, 142, 148, 170, 171, 171, 174, 176, 177, 185, 186, 188, 191, 192, 202, 231, 241, 249, 258, 261, 264, 266, 268, 283, 301, 312, 322, 323, 332, 368, 386, 399, 440, 450], "L": [140, 140, 144, 144, 159, 159, 163, 163, 185, 185, 188, 188, 189, 189, 203, 203, 204, 204, 213, 213, 256, 256, 277, 277, 286, 286, 305, 305, 329, 329, 342, 342, 394, 394, 446, 446]}, "dispersion_cm-1": {"(ζ, 0, 0)": {"ζ = 0": [0, 0, 0, 132, 132, 157, 157, 170, 170, 182, 182, 182, 183, 184, 188, 189, 195, 200, 200, 208, 208, 249, 249, 262, 262, 267, 304, 304, 329, 359, 359, 368, 368, 382, 471, 482], "ζ = 1/4*": [79, 84, 124, 136, 150, 162, 168, 174, 176, 180, 181, 183, 184, 187, 189, 190, 193, 210, 222, 223, 236, 249, 256, 264, 265, 267, 303, 315, 319, 344, 354, 370, 378, 384, 458, 469], "ζ = 1/2": [136, 139, 141, 142, 148, 170, 171, 171, 174, 176, 177, 185, 186, 188, 191, 192, 202, 231, 241, 249, 258, 261, 264, 266, 268, 283, 301, 312, 322, 323, 332, 368, 386, 399, 440, 450]}, "(ζ, ζ, 0)": {"ζ = 0": [0, 0, 0, 132, 132, 157, 157, 170, 170, 182, 182, 182, 183, 184, 188, 189, 195, 200, 200, 208, 208, 249, 249, 262, 262, 267, 304, 304, 329, 359, 359, 368, 368, 382, 471, 482], "ζ = 1/3*": [149, 149, 152, 155, 158, 158, 176, 177, 177, 178, 178, 178, 182, 188, 188, 222, 222, 226, 233, 233, 239, 256, 256, 262, 292, 292, 305, 314, 314, 317, 317, 386, 388, 427, 427, 427], "ζ = 1/2": [136, 139, 141, 142, 148, 170, 171, 171, 174, 176, 177, 185, 186, 188, 191, 192, 202, 231, 241, 249, 258, 261, 264, 266, 268, 283, 301, 312, 322, 323, 332, 368, 386, 399, 440, 450]}, "(0, 0, ζ)": {"ζ = 0": [0, 0, 0, 132, 132, 157, 157, 170, 170, 182, 182, 182, 183, 184, 188, 189, 195, 200, 200, 208, 208, 249, 249, 262, 262, 267, 304, 304, 329, 359, 359, 368, 368, 382, 471, 482], "ζ = 1/4*": [44, 44, 68, 115, 115, 165, 165, 170, 170, 170, 182, 183, 187, 187, 190, 200, 200, 200, 200, 210, 210, 234, 234, 252, 276, 276, 301, 301, 343, 361, 361, 368, 368, 377, 474, 481], "ζ = 1/2": [83, 83, 83, 83, 128, 128, 170, 170, 170, 170, 182, 182, 197, 197, 197, 197, 199, 199, 218, 218, 218, 218, 225, 225, 291, 291, 291, 291, 364, 364, 365, 365, 365, 365, 478, 478]}}, "density_of_states": {"bin_width_cm-1": 25, "percent_of_modes": [0, 0, 0, 1, 3, 6, 12, 21, 9, 7, 7, 6, 7, 5, 4, 4, 1, 3, 3, 0]}, "mean_frequency_cm-1": 243, "mean_frequency_by_element_cm-1": {"Zr": 167, "Al": 281}, "debye_temperature_of_the_mean_frequency_K": 466, "widest_gap_cm-1": 0, "zero_point_energy_meV_per_atom": 45.2, "vibrational_free_energy_meV_per_atom": {"50 K": 45, "100 K": 44, "200 K": 32, "298 K": 12, "600 K": -92, "1000 K": -288}, "vibrational_entropy_J_per_K_mol_atoms": {"50 K": 0.8, "100 K": 5.3, "200 K": 16.0, "298 K": 24.3, "600 K": 40.6, "1000 K": 53.1}, "isochoric_heat_capacity_J_per_K_mol_atoms": {"50 K": 2.8, "100 K": 10.9, "200 K": 19.2, "298 K": 22.0, "600 K": 24.2, "1000 K": 24.7}, "isochoric_specific_heat_at_298_K_J_per_g_K": 0.455, "mean_on_site_force_constant_N_per_m": {"Zr": 156, "Al": 137}, "rms_displacement_along_one_axis_at_298_K_Å": {"Zr": 0.06, "Al": 0.073}, "rms_displacement_along_one_axis_at_0_K_Å": {"Zr": 0.034, "Al": 0.05}, "rms_displacement_by_axis_at_298_K_Å": {"Zr": {"c": 0.059, "perpendicular to c": 0.06}, "Al": {"c": 0.076, "perpendicular to c": 0.072}}}, "ground_state": {"method": "r²SCAN", "program": "dft", "energy_above_hull_meV_per_atom": 0, "magnetic_order": "none"}, "notes_on_the_results": {"notes": ["The zone's boundary is listed only where a wave doubles the cell. The softest mode there has 66% of its kinetic energy on Zr and 34% on Al, and moves the atoms mostly perpendicular to c.", "The spectrum has no gap wider than 6 cm⁻¹.", "The remaining notes are on the crystal's structure and ground state.", "Learned potentials relaxed some other structures of this formula and put them higher, and DFT didn't calculate them, so one may still be lower."]}, "run_times": {"this_property": ["r²SCAN single point (12 atoms, 600 k-points): 23 s on 4 vCPUs (AMD EPYC).", "r²SCAN single point, 22 runs: from 29 s (12 atoms, 600 k-points) to 96 s (24 atoms, 300 k-points) on 16 vCPUs (AMD EPYC), summing to 24 min.", "phonopy, phonon spectrum and thermal properties from given force constants (12 atoms): 2 s on 4 vCPUs (AMD EPYC).", "phonopy, phonon density of states from given force constants (12 atoms): 2 s on 4 vCPUs (AMD EPYC).", "phonopy, phonon dispersion from given force constants (12 atoms): 2 s on 4 vCPUs (AMD EPYC).", "Together these used 6.3 vCPU-hours."]}}